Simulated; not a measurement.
{"formula": "Ag2HgGeTe3Se", "space_group": "Cm", "property": "Raman spectrum", "method": {"name": "harmonic modes at Γ, from force constants by displacements in r²SCAN+rVV10, and Born charges and Raman tensors by perturbation theory in r²SCAN, with Placzek's formula for a powder's areas at 532 nm and 300 K, off resonance", "program": "The DFT code, with our own scripts for the modes, their symmetries and their areas", "known_error": "In our tests on 40 insulators, half of 110 measured Raman lines were met within 1.4%, and nine in ten within 7%."}, "notes": ["Strongest means of largest area. Widths aren't calculated, and a narrow line may stand taller.", "Only a few kinds of bond are examined in naming a mode's motion, so it may also stretch others.", "Stability away from Γ wasn't calculated.", "The values leave out spin–orbit coupling.", "The remaining notes are on the crystal's structure and ground state.", "The ground state's two gaps alone don't show whether spin–orbit coupling has inverted the bands.", "r²SCAN+rVV10 puts Cu's and Ag's filled d levels too high, so such a compound's gap is typically 0.6 to 1.1 eV too narrow, and can close.", "With spin–orbit coupling a gap in r²SCAN+rVV10 is usually too narrow, unless the bands are inverted, so it needn't be nearer the real one than the gap without."], "caution": "Some of these results are doubtful; see the notes after them.", "structure": {"cell": {"a": 8.814, "b": 8.83, "c": 7.515, "beta": 125.11}, "sites": [["Ag", "4b", 0, 0.2282, 0], ["Hg", "2a", 0.5667, 0, 0.4969], ["Ge", "2a", 0.0344, 0, 0.4705], ["Te", "2a", 0.6693, 0, 0.2061], ["Te", "4b", 0.1261, 0.2315, 0.7309], ["Se", "2a", 0.1574, 0, 0.2616]], "relaxed_in": "r²SCAN+rVV10", "starting_structure": "a calculated one from the Open Quantum Materials Database"}, "values": {"lines_allowed_by_symmetry": 21, "strongest_line_cm-1": null, "strongest_line_percent_of_area": null, "strongest_line_efficiency_1e-9_per_cm_per_sr": null, "total_efficiency_1e-9_per_cm_per_sr": null, "lines": [{"frequency_cm-1": 17, "symmetry": "A″", "area_percent_of_strongest": null, "kinetic_energy_and_motion": "Ag 41%, Hg 30%, Te 26%"}, {"frequency_cm-1": 23, "symmetry": "A′", "area_percent_of_strongest": null, "kinetic_energy_and_motion": "Hg 58%, Ag 22%, Te 19%"}, {"frequency_cm-1": 34, "symmetry": "A″", "area_percent_of_strongest": null, "kinetic_energy_and_motion": "Ag 62%, Te 24%"}, {"frequency_cm-1": 40, "symmetry": "A′", "area_percent_of_strongest": null, "kinetic_energy_and_motion": "Hg 50%, Te 25%"}, {"frequency_cm-1": 54, "symmetry": "A′", "area_percent_of_strongest": null, "kinetic_energy_and_motion": "Ag 52%, Te 16%, Se 16%"}, {"frequency_cm-1": 54, "symmetry": "A″", "area_percent_of_strongest": null, "kinetic_energy_and_motion": "Ag 57%, Te 31%"}, {"frequency_cm-1": 88, "symmetry": "A′", "area_percent_of_strongest": null, "kinetic_energy_and_motion": "Ag 35%, Se 25%, Hg 18%"}, {"frequency_cm-1": 97, "symmetry": "A″", "area_percent_of_strongest": null, "kinetic_energy_and_motion": "Ag 33%, Hg 30%, Te 30%"}, {"frequency_cm-1": 99, "symmetry": "A′", "area_percent_of_strongest": null, "kinetic_energy_and_motion": "Ag 56%, Te 35%"}, {"frequency_cm-1": 125, "symmetry": "A′", "area_percent_of_strongest": null, "kinetic_energy_and_motion": "Te 85%"}, {"frequency_cm-1": 125, "symmetry": "A″", "area_percent_of_strongest": null, "kinetic_energy_and_motion": "Te 74%"}, {"frequency_cm-1": 132, "symmetry": "A″", "area_percent_of_strongest": null, "kinetic_energy_and_motion": "Te 74%"}, {"frequency_cm-1": 134, "symmetry": "A′", "area_percent_of_strongest": null, "kinetic_energy_and_motion": "Te 60%, Ag 22%"}, {"frequency_cm-1": 137, "symmetry": "A′", "area_percent_of_strongest": null, "kinetic_energy_and_motion": "Te 55%, Se 15%"}, {"frequency_cm-1": 141, "symmetry": "A″", "area_percent_of_strongest": null, "kinetic_energy_and_motion": "Te 59%, Ag 27%"}, {"frequency_cm-1": 149, "symmetry": "A′", "area_percent_of_strongest": null, "kinetic_energy_and_motion": "Te 74%, Se 17%"}, {"frequency_cm-1": 160, "symmetry": "A′", "area_percent_of_strongest": null, "kinetic_energy_and_motion": "Se 59%, Ag 30%"}, {"frequency_cm-1": 175, "symmetry": "A″", "area_percent_of_strongest": null, "kinetic_energy_and_motion": "Se 54%, Ag 32%"}, {"frequency_cm-1": 207, "symmetry": "A″", "area_percent_of_strongest": null, "kinetic_energy_and_motion": "Ge 71%, Te 28%"}, {"frequency_cm-1": 210, "symmetry": "A′", "area_percent_of_strongest": null, "kinetic_energy_and_motion": "Ge 70%, Te 26%"}, {"frequency_cm-1": 259, "symmetry": "A′", "area_percent_of_strongest": null, "kinetic_energy_and_motion": "Ge 62%, Se 34%; stretches Ge–Se"}], "optical_modes_by_where_symmetry_allows_them": {"Raman and infrared": "12A′ + 9A″"}, "mean_electronic_permittivity": null}, "ground_state": {"method": "r²SCAN+rVV10", "program": "dft", "energy_above_hull_meV_per_atom": 27, "magnetic_order": "none"}, "notes_on_the_results": {"notes": ["In r²SCAN+rVV10 the crystal has almost no gap, so any laser would be in resonance.", "In r²SCAN+rVV10 the least direct gap is only 0.16 eV, under our limit of 0.3 eV, below which the response to a field may not be converged.", "In r²SCAN+rVV10 the least direct gap is only 0.16 eV, under our limit of 0.7 eV, below which a response of third order depends strongly on the gap, and may not be converged. So the lines' areas, the permittivity and any longitudinal frequency are unsettled, and nothing that rests on them counts as a value.", "Its lines under 50 cm⁻¹ aren't counted among the strongest, in the shares or in the efficiencies. They lie close to the laser's own line, and their areas go nearly as the inverse square of an unsure frequency. As calculated, and in percent of the strongest line above 50 cm⁻¹, those areas are 45 at 17, 259 at 23, 10 at 34 and 17 at 40 cm⁻¹.", "By the unsettled areas, the line of largest area above 50 cm⁻¹, at 149 cm⁻¹ and of symmetry A′, has an efficiency of 175647 × 10⁻⁹ per cm and steradian, and 43% of the area of all the transverse lines above 50 cm⁻¹. Together, they have 407338 × 10⁻⁹ per cm and steradian.", "In the vibration at 149 cm⁻¹, with the largest move of an atom taken as 0.1 Å, the first-order changes of length include +0.06 Å for Ge–Se (2.37 Å long), +0.03 Å for Ag–Se (2.59 Å long), +0.09 to +0.12 Å for Ge–Te (2.62 to 2.64 Å long, and changing most at 2.64), −0.08 to −0.03 Å for Ag–Te (2.72 to 2.81 Å long, and changing most at 2.72) and −0.02 to +0.01 Å for Hg–Te (2.81 to 2.82 Å long).", "For the three strongest lines above 50 cm⁻¹ by the unsettled areas, the sites with at least 15% of the kinetic energy are: Te2 (46%), Te1 (29%) and Se (17%) in the A′ line at 149 cm⁻¹; Ag (52%) and Se (16%) in the A′ line at 54 cm⁻¹; Te2 (40%), Te1 (15%) and Se (15%) in the A′ line at 137 cm⁻¹. An element's sites are numbered in the structure's order.", "With a least direct gap of only 0.16 eV in r²SCAN+rVV10, the Raman strengths are rough, and in our test a gap of 1.2 eV gave ZnO the wrong strongest line. They grow fast as a gap narrows, so any error in the gap shows in them, and a laser of 2.33 eV that is near the real gap, or above it, gives other strengths, by resonance.", "The lowest frequency is too near zero to tell whether the crystal would distort, since for such a vibration a real one under 20 cm⁻¹ can't be told from an imaginary one.", "Polar modes are given at their transverse frequencies, with only the Raman area that is scattered within about 15 cm⁻¹ of those. Their longitudinal and oblique waves scatter at other frequencies, up to 267 cm⁻¹, and are left out of the lines, the total and the shares.", "The remaining notes are on the crystal's structure and ground state.", "The crystal's relaxation moved far from the starting structure."]}, "run_times": {"this_property": ["r²SCAN+rVV10 finite-difference Γ-point phonons with their ground state (8 atoms, 180 k-points): 4.4 min on 16 vCPUs (AMD EPYC).", "r²SCAN+rVV10 finite-difference Γ-point phonons with their ground state (8 atoms, 640 k-points): 9.7 min on 16 vCPUs (AMD EPYC).", "r²SCAN DFPT permittivity and Born charges with their ground state (8 atoms, 180 k-points, 9×9×9 k-mesh for the density and further k-points of its own for the field's response): 3.2 min on 16 vCPUs (AMD EPYC).", "r²SCAN DFPT Raman tensors and χ⁽²⁾ with their ground state (8 atoms, 48 k-points, 1,089-point k-mesh for the density and further k-points of its own for the field's response): 34 min on 16 vCPUs (AMD EPYC).", "Together these used 14 vCPU-hours."]}}